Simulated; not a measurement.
{"formula": "PtTe2I", "space_group": "C2/m", "property": "optical response and colour of a metal", "method": {"name": "r²SCAN+rVV10", "program": "dft", "known_error": "In our tests on 21 metals, its reflectance near 633 nm missed the measured one by 4 percentage points in the median, but by 19 to 28 in copper, TiN and AuAl₂, and in an earlier test by 38 in VN."}, "notes": ["The spectrum is that of independent particles, without local fields or spin–orbit coupling. The free electrons' damping isn't calculated, but taken as 0.1 eV. The transitions between bands are smeared by 0.1 eV, and their lifetimes, which would smooth peaks and dips, are left out.", "A reflectance is a flat surface's at normal incidence, and the colour is that of its mirror reflection in daylight. They and ε are means over polarisations. The film is free-standing and has that mean ε, and the sunlight is AM1.5G. The sphere is far smaller than the wavelength, and a value for a range is a mean over photon energy.", "The lowest plasmon is taken as the first energy at which ε₁ rises through zero with an ε₂ under 2, or under 5 if that zero is sharp. The strongest peak of energy loss can lie far higher."], "values": {"unscreened_plasma_energy_of_free_electrons_eV": 4.41, "least_unscreened_plasma_energy_over_polarisations_eV": 4.05, "polarisation_of_plasmon_and_onset": "in the direction in which the crystal conducts best", "lowest_plasmon_eV": 4.11, "interband_onset_eV": null, "width_of_clear_window_above_plasmon_eV": 0.0, "reflectance_percent": {"450 nm": 63, "550 nm": 59, "633 nm": 50, "650 nm": 49}, "permittivity_at_633_nm": {"ε1": 9.9, "ε2": 21}, "interband_ε2": {"0.5 eV": 27, "0.75 eV": 20, "1 eV": 17, "1.25 eV": 21, "1.5 eV": 16, "2 eV": 22, "3 eV": 11, "5 eV": 4.8}, "colour_CIELAB": {"L*": 80, "a*": -4, "b*": -4, "C*": 6}, "sunlight_absorbed_by_an_opaque_piece_percent": 44, "daylight_through_a_10_nm_film_percent": 17, "width_of_hyperbolic_range_eV": 0.0, "absorption_of_a_small_sphere_in_water_um2_per_um3": {"400 to 700 nm": 14, "700 to 1350 nm": 6.4}, "mean_interband_ε2_from_800_to_2500_nm": 20}, "structure": {"cell": {"a": 7.032, "b": 4.06, "c": 8.152, "beta": 106.93}, "sites": [["Pt", "2a", 0, 0, 0], ["Te", "4i", 0.2756, 0, 0.8297], ["I", "2d", 0, 0.5, 0.5]], "relaxed_in": "r²SCAN+rVV10", "starting_structure": "a calculated one from the Open Quantum Materials Database"}, "ground_state": {"method": "r²SCAN+rVV10", "program": "dft", "energy_above_hull_meV_per_atom": 7, "magnetic_order": "none"}, "notes_on_the_results": {"notes": ["The free electrons' plasma energy is 4.41 eV (4.6 along b, 4.5 nearly perpendicular to the bc plane and 4.0 at 7° from c). The plasmon is given for light polarised in the direction in which the crystal conducts best. That polarisation's ε₁ first rises through zero at 0.99 eV, but with an ε₂ of 18 that is too damped to count as a plasmon. The lowest zero that is sharp, or has little loss, is the plasmon at 4.11 eV.", "Up to 8 eV, the mean ε₂ of the transitions between bands has local peaks of 28 at 0.6 eV, 22 at 1.2 eV, 27 at 2.2 eV and 6.6 at 5.6 eV. For light polarised in the direction in which the crystal conducts best, the ε₂ of the transitions between bands is already over 1 at 0.3 eV, the lowest energy that is looked at, so no onset is given. It is over 1 at the plasmon, so no clear window, in which it would stay under 1, opens there.", "At 633 nm, depending on the polarisation, the reflectance runs from 49 to 52%, a contrast of 3 points.", "Between 0.5 and 5 eV, a small sphere of it in water absorbs with its most prominent peak at 3.84 eV, where its cross-section for each volume is 92 μm² per μm³ and ε is −2.1 + 3.1i for the polarisation that absorbs most. The sphere's plasmon needs ε₁ near −3.5 and a small ε₂.", "From 4.11 eV to 5.11 eV, ε₁ is negative for one polarisation and positive for another, and that is the widest of several such stretches. But to count as hyperbolic it has to be larger in size than ε₂ in both, and no such range is 0.05 eV wide. Within that stretch it comes nearest at 4.38 eV, where ε is −2.9 + 3.8i perpendicular to the ab plane and 2.1 + 2.7i along a.", "The remaining notes are on the crystal's structure and ground state.", "The crystal's structure is within 0.1 Å of space group R-3m."]}, "run_times": {"this_property": ["r²SCAN+rVV10 single point with independent-particle optics (4 atoms, 540 k-points, 70 bands, k·p interpolation between the k-points): 38 s on 4 vCPUs (AMD EPYC)."]}}